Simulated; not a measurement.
{"formula": "CaPt4Tl", "space_group": "F-43m", "property": "plasma frequency and Fermi velocity", "method": {"name": "r²SCAN", "program": "The DFT code and BoltzTraP2 26.3.1", "known_error": "In our tests on 28 metals, its plasma frequencies missed the measured ones by 13% in the median and were mostly too high, most of all in the magnets Fe and FeSn, at 1.7 and 2.6 times the measured."}, "notes": ["BoltzTraP2 interpolated the bands from 72 irreducible k-points. The sums over the Fermi surface are at 300 K, without spin–orbit coupling. The plasma frequency is Drude's, unscreened. All electrons are taken to have one mean free path λ, which isn't calculated. Correlations that make electrons heavier are left out."], "values": {"plasma_frequency_eV": 3.84, "rms_fermi_velocity_1e5_m_per_s": 6.02, "resistivity_times_mean_free_path_1e-16_ohm_m2": 20.5}, "structure": {"cell": {"a": 7.639}, "sites": [["Ca", "4a", 0, 0, 0], ["Pt", "16e", 0.6247, 0.6247, 0.6247], ["Tl", "4c", 0.25, 0.25, 0.25]], "relaxed_in": "r²SCAN", "starting_structure": "a calculated one, made by putting other elements into a structure from the Materials Project or the Crystallography Open Database and relaxing it with the learned potential PET-OMat"}, "ground_state": {"method": "r²SCAN", "program": "dft", "energy_above_hull_meV_per_atom": 0, "magnetic_order": "none"}, "notes_on_the_results": {"notes": ["On their own k-mesh, these sums have 0.29 states per eV and atom at the Fermi level."]}, "run_times": {"this_property": ["r²SCAN single point with band energies, 3 runs (6 atoms, 432 k-points): from 13 s (bands at 35 k-points) to 26 s (bands at 320 k-points) on 4 vCPUs (Intel Xeon), summing to 53 s.", "BoltzTraP2, band interpolation and Boltzmann transport, 2 runs (6 atoms, 5 bands): 6 s (35 irreducible k-points) and 7 s (72 irreducible k-points) on 4 vCPUs (AMD EPYC).", "Together these used 4.4 vCPU-minutes."]}}